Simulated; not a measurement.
{"formula": "Li3AgNp2S6", "space_group": "C2/m", "property": "band gap", "method": {"name": "HSE06, without phonons or spin–orbit coupling", "program": "dft", "known_error": "We have no test on such magnets, and in our tests on four magnetic dioxides of actinides HSE06 missed the measured gap by 0.3 eV on average."}, "notes": ["Whether the gap is direct is judged in the zone of the magnetic cell, which is twice as large as the crystal's primitive cell and folds its bands.", "Spin–orbit coupling, which is left out, splits a partly filled f shell, and may change this gap markedly.", "The remaining notes are on the crystal's structure and ground state.", "A partly filled 5f shell has several states in r²SCAN, and a calculation can end in one that is up to 0.1 eV per atom above the lowest, with another gap and another ranking of the magnetic orders.", "The ground state's moments on neptunium are the spins alone, without the orbital moments that spin–orbit coupling brings. The real moments on neptunium, and their order, may be quite different, or they may vanish.", "r²SCAN puts the filled 5f levels of neptunium too high and the empty ones too low, so the real gap may be much wider than r²SCAN's.", "r²SCAN can choose the wrong magnetic order, or give one to a crystal that really has none."], "structure": {"cell": {"a": 16.467, "b": 3.951, "c": 7.65, "beta": 104.39}, "sites": [["Li", "2a", 0, 0, 0], ["Li", "4i", 0.3395, 0, 0.6713], ["Ag", "2c", 0, 0, 0.5], ["Np", "4i", 0.3437, 0, 0.1901], ["S", "4i", 0.1693, 0, 0.0697], ["S", "4i", 0.1723, 0, 0.5817], ["S", "4i", 0.4969, 0, 0.7571]], "relaxed_in": "r²SCAN", "starting_structure": "a calculated one from the Alexandria database"}, "values": {"band_gap_eV": 1.35, "gap_type": "indirect", "least_direct_gap_eV": 1.4, "band_gap_with_spin_orbit_eV": null}, "ground_state": {"method": "r²SCAN", "program": "dft", "energy_above_hull_meV_per_atom": 26, "band_gap_eV": 0.45, "band_gap_with_spin_orbit_eV": 0.41, "magnetic_order": "antiferromagnetic"}, "notes_on_the_results": {"notes": ["HSE06 with spin–orbit coupling isn't set up here for magnets. The change that the coupling makes in r²SCAN would leave a gap of 1.30 eV, but what it does to this partly filled shell there needn't hold in HSE06."]}, "run_times": {"this_property": ["HSE06 single point with band energies, 2 runs (24 atoms, 18 k-points, bands at 8 k-points, spin-polarised): 12 to 19 min each on 16 vCPUs.", "PBEsol+U single point, with its SCF unconverged (24 atoms, 6 k-points, spin-polarised): 80 s on 4 vCPUs (Intel Xeon).", "PBEsol+U single point, 2 runs (24 atoms, 6 k-points, spin-polarised): 16 to 78 s each on 4 vCPUs (Intel Xeon).", "PBEsol+U search for the lowest filling of the orbitals (24 atoms, 6 k-points, spin-polarised, light settings): 4.3 min on 4 vCPUs (Intel Xeon).", "Together these used 8.7 vCPU-hours."]}}